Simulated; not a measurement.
{"formula": "LaPdAu2", "space_group": "Cmcm", "property": "relaxed structure and formation energy", "method": {"name": "r²SCAN", "program": "dft", "known_error": "On alloys and other crystals with few anions or none in our tests, it missed measured formation enthalpies by 0.05 eV per atom and volumes by 1.5% on average. Its competing phases and elements may have used any of our builds. Put on one zero, their energies agreed within 0.13 meV per atom in nine of ten, but about one magnetic run in fifty ended in another state."}, "notes": ["A learned potential took the relaxation's first steps, and DFT finished it. No distortion of lower symmetry was looked for, except any that an order of spins or orbitals brings, so the crystal may be unstable against one.", "The values with spin–orbit coupling rest on a further run, with no atom moved. All the others leave it out.", "The hull is built from a list of measured and predicted phases of these elements, in the same method. Most of those were relaxed by a learned potential and then loosely by DFT, which in a few left the potential's cell as it was.", "In our tests the cohesive energies of 22 transition metals missed by 0.4 eV per atom on average, and a compound carries its elements' errors in proportion.", "The states at the Fermi level are averaged over about 0.1 eV.", "The formation energy is relative to double hcp La, fcc Pd (ferromagnetic in r²SCAN, unlike the real metal; the moments lower that metal by about 10 meV per Pd atom) and fcc Au.", "Our list of phases has no other structure of this formula, so none was compared."], "values": {"formation_energy_eV_per_atom": -0.814, "energy_above_hull_meV_per_atom": 0, "cohesive_energy_eV_per_atom": 4.53, "band_gap_eV": 0.0, "states_at_fermi_level_per_eV_per_atom": 0.33, "unenhanced_sommerfeld_coefficient_mJ_per_K2_per_mol_of_atoms": 0.78, "density_g_per_cm3": 12.44, "volume_Å3_per_atom": 21.33, "magnetic_order": "none", "formation_energy_with_spin_orbit_eV_per_atom": -0.819, "band_gap_with_spin_orbit_eV": 0.0, "states_at_fermi_level_with_spin_orbit_per_eV_per_atom": 0.34, "dimensions_of_bonding": 3, "is_polar": false, "nearest_neighbours_Å": {"Pd–Au": 2.79, "La–Pd": 2.97}, "neighbours": {"La": "3 Pd (1 at 2.97 and 2 at 3.06 Å) and 10 Au (4 at 3.25, 2 at 3.33 and 4 at 3.39 Å)", "Pd": "6 Au (4 at 2.79 and 2 at 2.80 Å) and 3 La (1 at 2.97 and 2 at 3.06 Å)", "Au": "3 Pd (2 at 2.79 and 1 at 2.80 Å), 4 Au (1 at 2.82, 1 at 2.96 and 2 at 3.37 Å) and 5 La (2 at 3.25, 1 at 3.33 and 2 at 3.39 Å)"}, "lowest_mixture_of_other_formulas": [{"formula": "La2Pd3Au4", "space_group": "Fmmm", "share_of_atoms": 0.75, "formation_energy_eV_per_atom": -0.778, "structure_is_from": "Alexandria"}, {"formula": "LaAu2", "space_group": "Imma", "share_of_atoms": 0.25, "formation_energy_eV_per_atom": -0.883, "structure_is_from": "the Materials Project"}], "energy_above_that_mixture_meV_per_atom": -10}, "structure": {"cell": {"a": 4.397, "b": 10.192, "c": 7.616}, "sites": [["La", "4c", 0, 0.0758, 0.25], ["Pd", "4c", 0, 0.784, 0.25], ["Au", "8f", 0, 0.3682, 0.0559]], "relaxed_in": "r²SCAN", "before_relaxation": {"source": "a calculated one from the Alexandria database", "space_group": "Cmcm", "cell": {"a": 4.424, "b": 10.227, "c": 7.698}, "sites": [["La", "4c", 0, 0.0759, 0.25], ["Pd", "4c", 0, 0.7832, 0.25], ["Au", "8f", 0, 0.3681, 0.0557]]}}, "notes_on_the_results": {"notes": ["The relaxed crystal is itself among the listed phases, one from Alexandria.", "No lower state came from starting with parallel spins."]}, "run_times": {"relaxation_and_ground_state": ["The learned potential PET-MAD, first guess at the structure, which DFT may not use (8 atoms): 10 s on 4 vCPUs (AMD EPYC).", "r²SCAN single point, 5 runs (8 atoms): from 13 s (240 k-points, light settings) to 18 s (540 k-points) on 4 vCPUs (AMD EPYC), summing to 77 s.", "r²SCAN relaxation (8 atoms, 240 k-points, 5 steps): 10 s on 16 vCPUs (AMD EPYC).", "r²SCAN single point with band energies (8 atoms, 288 k-points, bands at 244 k-points): 15 s on 16 vCPUs (AMD EPYC).", "r²SCAN single point with density of states (8 atoms, 108 k-points, 864-point k-mesh for the density of states): 30 s on 4 vCPUs (AMD EPYC).", "r²SCAN+SOC single point with density of states (8 atoms, 108 k-points, 864-point k-mesh for the density of states): 26 s on 16 vCPUs (AMD EPYC).", "Together these used 21 vCPU-minutes."]}}